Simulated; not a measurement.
{"formula": "Tl2SnS3", "space_group": "C2/m", "property": "the gap in a hybrid made for molecules, with unscreened exchange at long range", "method": {"name": "a long-range corrected hybrid, starting from the crystal as relaxed in r²SCAN+rVV10", "program": "dft", "settings": {"hybrid": "LC-wPBE"}, "run_in": "LC-ωPBE", "as_run": ["The DFT code calculated the crystal as relaxed in r²SCAN+rVV10, with no atom moved, in LC-ωPBE, which has no exact exchange at short range and 100% at long range, on PBE."], "in_general": "CAM-B3LYP (Yanai et al., 2004) and LC-ωPBE (Vydrov and Scuseria, 2006) lack a crystal's screening. Spin–orbit coupling and zero-point motion are left out. Allowing for those, in our tests CAM-B3LYP's gaps were 1 to 3 eV too wide in semiconductors and main-group oxides, and LC-ωPBE's 4 to 5, reaching 5 and 7 with partly filled d shells. CAM-B3LYP was within about 1 eV in alkali halides and alkaline-earth fluorides. The DFT code gives the levels and the moments. Our own scripts find the band edges, taking levels between the k-mesh's points from a like hybrid of shorter range.", "caveats": ["Spin–orbit coupling, which is left out, may narrow this gap. In our tests on 202 insulators with thallium, pooled over methods from PBE and r²SCAN to hybrids and G₀W₀, it took 0.15 eV off the gap in the median, and up to 1.0."]}, "notes": ["The DFT code calculated the crystal as relaxed in r²SCAN+rVV10, with no atom moved, in LC-ωPBE, which has no exact exchange at short range and 100% at long range, on PBE."], "structure": {"cell": {"a": 22.97, "b": 3.851, "c": 7.376, "beta": 93.69}, "sites": [["Tl", "4i", 0.0076, 0, 0.2535], ["Tl", "4i", 0.1614, 0, 0.7854], ["Sn", "4i", 0.3496, 0, 0.7224], ["S", "4i", 0.2172, 0, 0.2815], ["S", "4i", 0.4099, 0, 0.4742], ["S", "4i", 0.4139, 0, 0.9874]], "relaxed_in": "r²SCAN+rVV10", "starting_structure": "a measured one from the Crystallography Open Database"}, "values": {"band_gap_by_LC-ωPBE_in_eV": 5.53}, "notes_on_the_results": {"notes": ["Band gap (LC-ωPBE): 5.53 eV, indirect, from Γ to the zone-boundary point k = (0.5, 0.5, 0). The least direct gap is 5.82 eV, at Γ. Spin–orbit coupling, which is left out, may narrow this gap. In our tests on 202 insulators with thallium, pooled over methods from PBE and r²SCAN to hybrids and G₀W₀, it took 0.15 eV off the gap in the median, and up to 1.0. r²SCAN+rVV10's own gap is 1.07 eV, and its least direct gap is 1.11 eV. Here k is in the reciprocal axes of the conventional cell."]}, "run_times": {"this_calculation": ["LC-ωPBE single point (12 atoms, 64 k-points): 2.6 min on 16 vCPUs (Intel Xeon).", "The DFT code, double-range-separated hybrid single point with band energies (12 atoms, 64 k-points, bands at 4 k-points): 3.7 min on 16 vCPUs (Intel Xeon).", "Together these used 1.7 vCPU-hours."]}}